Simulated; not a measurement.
{"formula": "FrZnF3", "space_group": "Pm-3m", "property": "refractive index and optical absorption", "method": {"name": "r²SCAN with spin–orbit coupling, by independent particles, with the shift that would give HSE06's gap without the coupling, and without excitons, local fields or phonons", "program": "dft", "known_error": "In our tests it missed 15 measured gaps of compounds of Tl, Pb or Bi by 0.4 eV on average, mostly too low, and eight refractive indices were 4% too high."}, "notes": ["Each transition is smeared by 0.1 eV, which limits how well an onset is placed.", "The onsets rest on HSE06's gap, which is too narrow in such halides, and leave out excitons, which lower a real edge and so take back part of that error. In our tests on five, that gap lay from 1.5 eV under the measured edge of absorption to 0.3 above it.", "The remaining notes are on the crystal's structure and ground state.", "Nearly all the compounds of Fr from which the hull is built are copies of like elements' compounds, so a missing competing phase is likelier than usual.", "The gap of a halide in r²SCAN is typically 25 to 35% too narrow, by our tests.", "With spin–orbit coupling a gap in r²SCAN is usually too narrow, so it needn't be nearer the real one than the gap without."], "values": {"refractive_index_at_long_wavelengths": 1.66, "electronic_permittivity": 2.76, "refractive_index_at_589_nm": 1.68, "abbe_number": 63, "onset_of_direct_absorption_at_1_per_μm_eV": 5.06, "onset_above_band_gap_eV": 0.2, "onset_of_direct_absorption_at_10_per_μm_eV": 7.46, "direct_absorption_at_589_nm_per_μm": 0, "efficiency_of_an_ideal_solar_cell_0.5_μm_thick_by_direct_absorption_percent": 0.0}, "structure": {"cell": {"a": 4.276}, "sites": [["Fr", "1a", 0, 0, 0], ["Zn", "1b", 0.5, 0.5, 0.5], ["F", "3c", 0, 0.5, 0.5]], "relaxed_in": "r²SCAN", "starting_structure": "a guess, made by putting other elements into another crystal's structure, with its cell estimated from like compounds, by learned potentials and a fit to DFT's volumes"}, "ground_state": {"method": "r²SCAN", "program": "dft", "energy_above_hull_meV_per_atom": 80, "magnetic_order": "none"}, "notes_on_the_results": {"notes": ["Every transition is moved up by 1.23 eV, which without the coupling would make the least direct gap 5.70 eV, as in HSE06. The coupling narrows r²SCAN's least direct gap by 0.69 eV, to 3.78 eV, which the shift makes 5.01 eV. It narrows r²SCAN's band gap by 0.64 eV, and the same change turns the 5.50 eV in HSE06 into 4.86 eV.", "Up to 12 eV, the mean ε₂, smoothed by 0.1 eV, has peaks of 1.9 at 9.1 eV and 2.9 at 11.5 eV.", "Without the coupling, by the same functional and shift, absorption would reach 1 per μm at 5.71 eV, which is 0.21 eV above its band gap of 5.50 eV; the index at 589 nm would be 1.67; the Abbe number would be 68.4; a film's efficiency would be 0.0%.", "HSE06's own gap with the coupling is 4.72 eV, where this spectrum takes 4.86."]}, "run_times": {"this_property": ["r²SCAN single point (5 atoms, 108 k-points): 3 s on 4 vCPUs (Intel Xeon).", "HSE06 single point with band energies (5 atoms, 54 k-points, bands at 1 k-point): 7 s on 16 vCPUs (Intel Xeon).", "r²SCAN+SOC single point with band energies (5 atoms, 108 k-points, with a search for the band edges over many further k-points): 8 s on 16 vCPUs (Intel Xeon).", "r²SCAN+SOC single point with independent-particle optics (5 atoms, 256 k-points, 55,296-point k-mesh for the optics, 34 empty bands): 10 min on 16 vCPUs (Intel Xeon).", "r²SCAN single point with independent-particle optics (5 atoms, 256 k-points, 55,296-point k-mesh for the optics, 17 empty bands): 47 s on 16 vCPUs (Intel Xeon).", "r²SCAN single point with independent-particle optics (5 atoms, 256 k-points, 17 empty bands, k·p interpolation between the k-points): 23 s on 4 vCPUs (Intel Xeon).", "Together these used 3.0 vCPU-hours."]}}